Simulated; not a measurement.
{"formula": "AgMn2InTe4", "space_group": "I-42m", "property": "vacancy", "of": {"defect": "Te vacancy", "charge": 0}, "method": {"name": "r²SCAN+rVV10 supercell, relaxed in a fixed cell", "program": "dft", "known_error": "In 25 pure metals the vacancy's energy was 0.3 eV from the measured one on average and up to 1.1 eV off, and five vacancies other than O's in compounds with a gap were 0.2 to 1.1 eV too low; no alloy or metallic compound was checked, and of magnetic compounds only two oxides, whose O vacancies were 0.3 and 0.9 eV too high."}, "notes": ["It is in an antiferromagnetic supercell of 64 atoms that repeats every 12.8 Å.", "In the compound the chemical potential of Te is at most its element's, and wherever it is lower, the vacancy costs less by as much.", "Only the neutral defect was calculated, though in a crystal with a gap a charged one may cost less.", "The values leave out spin–orbit coupling.", "The remaining notes are on the crystal's structure and ground state.", "Without a U, the gap in r²SCAN+rVV10 of a compound with moments on an open d shell can be several times too narrow.", "With spin–orbit coupling a gap in r²SCAN+rVV10 is usually too narrow, so it needn't be nearer the real one than the gap without.", "r²SCAN+rVV10 can choose the wrong magnetic order, or give one to a crystal that really has none."], "caution": "Some of these results are doubtful; see the notes after them.", "structure": {"cell": {"a": 6.384, "c": 12.572}, "sites": [["Ag", "2a", 0, 0, 0], ["Mn", "4d", 0, 0.5, 0.25], ["In", "2b", 0, 0, 0.5], ["Te", "8i", 0.2485, 0.2485, 0.1302]], "relaxed_in": "r²SCAN+rVV10", "starting_structure": "a calculated one from the Materials Project"}, "values": {"formation_energy_with_its_atom_put_in_its_element_eV": 2.73, "the_same_with_no_atom_moved_eV": 3.82, "element_as": "trigonal Te (space group P3_121)", "change_of_net_moment_muB": 0.0}, "ground_state": {"method": "r²SCAN+rVV10", "program": "dft", "energy_above_hull_meV_per_atom": 14, "magnetic_order": "antiferromagnetic"}, "notes_on_the_results": {"notes": ["The energy with no atom moved is rough, since it adds the gain by relaxing as found on the relaxation's coarser k-points.", "Relaxing moves the nearest atoms: 2 Mn by 0.33 Å inwards; 1 Ag by 1.36 Å inwards; 1 In by 0.67 Å inwards. The distances that shorten by 0.4 Å or more, to under 3.6 Å, are 1 Ag–In from 4.51 to 2.82 Å and 2 Ag–Mn from 4.48 to 3.14 Å.", "The crystal's gap in r²SCAN+rVV10 is 1.48 eV, and the vacancy leaves no level deep in it, and no free electrons or holes. Its empty levels lie down to about 0.2 eV under the conduction band, and its filled levels lie in the valence band or near it, so any electrons that it frees lie that low, which doesn't rule out a deep donor.", "The final run's finer k-points raised the vacancy's energy by 0.09 eV, which is included. A learned potential (PET-OMat) gave DFT its first guess. It also pushed the atoms around this vacancy to look for other minima, and the lowest that it reached in that way led DFT to the form that counts. Such a search can miss a still lower one. Also relaxed: the same site from its first guess, 0.06 eV higher (its largest move is In's 1.00 Å and its shortest new contact is In–Mn at 3.07 Å); the same site from the undistorted crystal, 0.10 eV higher (its largest move is In's 1.00 Å and its shortest new contact is In–Mn at 3.44 Å)."]}, "run_times": {"this_property": ["The learned potential PET-OMat, relaxations of a supercell with a vacancy (63 atoms, 1 defect position): 62 s on 16 vCPUs (AMD EPYC).", "r²SCAN+rVV10 relaxation in a fixed cell, 4 runs (4 k-points, spin-polarised): from 86 s (64 atoms, 5 steps) to 2.4 min (63 atoms, 7 steps) on 16 vCPUs (AMD EPYC), summing to 8.2 min.", "r²SCAN+rVV10 single point (8 atoms, 128 k-points, spin-polarised): 20 s on 4 vCPUs (AMD EPYC).", "r²SCAN+rVV10 single point (8 atoms, 32 k-points, spin-polarised): 13 s on 4 vCPUs (AMD EPYC).", "r²SCAN+rVV10 single point, 4 runs (63 atoms, spin-polarised): from 62 s (4 k-points) to 2.4 min (16 k-points) on 16 vCPUs (AMD EPYC), summing to 7.9 min.", "Together these used 4.6 vCPU-hours.", "Its runs, timed or not, include those on the perfect crystal, but not any shared ones behind its element's energy."]}}